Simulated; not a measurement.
{"formula": "CsScUSe5", "space_group": "Cmcm", "property": "orbital make-up of the electronic states", "method": {"name": "r²SCAN+rVV10, with Löwdin's projections of the states", "program": "our DFT code", "known_error": "In our tests on 61 crystals, our DFT code and VASP agreed within 0.05 eV on a centre and 1 point on a share nine times in ten, but another choice of orbitals often changes a share by 10 to 60% of itself, and typically moves a centre by 0.1 eV, or by 0.3 for an early metal's d and 0.7 for a metal's p."}, "notes": ["Our DFT code projects the states on free atoms' orbitals, made orthogonal by Löwdin's method, and our own script averages over energy, so counts and shares are approximate.", "A shell's centre is the mean energy of the middle 80% of its filled states, over all its element's atoms, and its marks are the means around their 10% and 90% points. Its count includes its share of the bonds, so a formally empty shell has one too.", "Energies are from the valence-band top, and states are counted down to −12 eV, or −17 for Cs 5p, Sc 3d, U 6d and Se 4p. A shell may have gaps between its marks, so its centre is a mean and needn't be a level. Weight in a distant band can pull a mark far out, and the centre too.", "In reality the 5f states of U are much changed by spin–orbit coupling and by correlation, which are left out, so their figures are only a rough guide.", "The shares of the highest filled and the lowest empty state are means over any states that are degenerate with them. Those within 0.3 eV can differ, since a flatter band nearby can outweigh that state.", "The rest of the states lies in shells that aren't named, such as most elements' outer s, or in no orbital, as between the atoms. Most metals' empty p shells aren't projected on, so their neighbours' counts and shares take in part of that weight.", "The empty d shell of Cs isn't projected on, so the other atoms' shares take in part of that weight.", "The d shells of Sc and U are wide enough to take in part of the neighbours' states, so their weight in the filled states can be too high.", "These states are calculated without spin–orbit coupling, which would split Cs 5p and Se 4p.", "The remaining notes are on the crystal's structure and ground state.", "A partly filled 5f shell has several states in r²SCAN, and a calculation can end in one that is up to 0.1 eV per atom above the lowest, with another gap and another ranking of the magnetic orders.", "The ground state's moments on uranium are the spins alone, without the orbital moments that spin–orbit coupling brings. The real moments on uranium, and their order, may be quite different, or they may vanish.", "r²SCAN puts the filled 5f levels of uranium too high and the empty ones too low, so the real gap may be much wider than r²SCAN's.", "r²SCAN+rVV10 can choose the wrong magnetic order, or give one to a crystal that really has none."], "values": {"filled_shells": {"Cs 5p": {"electrons_per_atom": 6.0, "centre_eV": -8.45, "lower_mark_eV": -8.8, "upper_mark_eV": -8.1}, "Sc 3d": {"electrons_per_atom": 1.6, "centre_eV": null, "lower_mark_eV": null, "upper_mark_eV": -1.2}, "U 6d": {"electrons_per_atom": 2.4, "centre_eV": null, "lower_mark_eV": null, "upper_mark_eV": -1.5}, "U 5f": {"electrons_per_atom": 2.9, "centre_eV": -0.58, "lower_mark_eV": -2.3, "upper_mark_eV": 0.0}, "Se 4p": {"electrons_per_atom": 4.5, "centre_eV": -2.5, "lower_mark_eV": -4.4, "upper_mark_eV": -1.0}}, "shares_within_0.3_eV_of_the_valence_band_top_percent": {"U 5f": 87, "Se 4p": 10, "U 6d": 2, "Sc 3d": 1, "the rest": 1}, "shares_within_0.3_eV_of_the_conduction_band_bottom_percent": {"U 5f": 79, "Se 4p": 12, "Sc 3d": 3, "U 6d": 3, "the rest": 2}, "shares_of_the_highest_filled_state_percent": {"U 5f": 82, "Se 4p": 15, "U 6d": 2, "Sc 3d": 1, "the rest": 1}, "shares_of_the_lowest_empty_state_percent": {"U 5f": 80, "Se 4p": 12, "Sc 3d": 3, "U 6d": 3, "the rest": 2}}, "structure": {"cell": {"a": 4.016, "b": 21.453, "c": 10.66}, "sites": [["Cs", "4c", 0, 0.1605, 0.25], ["Sc", "4a", 0, 0, 0], ["U", "4c", 0, 0.382, 0.25], ["Se", "4c", 0, 0.9794, 0.25], ["Se", "8f", 0, 0.2018, 0.6391], ["Se", "8f", 0, 0.4152, 0.5162]], "relaxed_in": "r²SCAN+rVV10", "starting_structure": "a calculated one from the Materials Project"}, "ground_state": {"method": "r²SCAN+rVV10", "program": "our DFT code", "energy_above_hull_meV_per_atom": 0, "magnetic_order": "antiferromagnetic"}, "notes_on_the_results": {"notes": ["Part of Sc 3d lies far down, among the s bands, which pull its lower mark down to −8.2 eV, and can pull its centre too, which comes out at −2.44 eV, so neither is given as a value.", "Part of U 6d lies far down, among the s bands, which pull its lower mark down to −12.7 eV, and can pull its centre too, which comes out at −4.28 eV, so neither is given as a value.", "The highest energy at which Cs 5p holds most of the states is −8.00 eV, and the next band begins 2.95 eV above that."]}, "run_times": {"this_property": ["Our DFT code, r²SCAN+rVV10 single point with density of states (32 atoms, 36 k-points, 252-point k-mesh for the density of states, spin-polarised): 5.5 min on 16 vCPUs (AMD EPYC)."]}}